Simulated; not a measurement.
{"property": "core-level binding energies and their shifts (XPS)", "surface": "bare monoclinic HfO₂(-111)", "species": "What this step leaves on the surface.", "step": "Further dissociation, on bare monoclinic HfO₂(-111): first WF₆ dissociates at its bond to F; and in this step the fragment gives F to the face", "equation": "WF₅* → WF₄* + F*", "notation": "A star marks what is bound to the surface.", "molecules": ["WF₆, tungsten hexafluoride"], "structure_from": "r²SCAN+rVV10 in our DFT code relaxed it, after a search with a learned potential. In that functional the step's energy is -1.70 eV, where a negative one is downhill. That doesn't show that the step occurs, and the product may have lower forms.", "series": ["Core levels after a step on several surfaces: first WF₆ dissociates at its bond to F; and in this step the fragment gives F to the face, changing the surface", "Core levels after a step on bare monoclinic HfO₂(-111): WF₆ loses one F after another, the first as it arrives from the gas, changing the number of ligands already lost"], "slab": "The slab was cut from the bulk crystal, with 3 trilayers, of which the lowest is held. Its back is bare and relaxed. Here its cell has 72 O, 36 Hf, W and 6 F in all, on 1.31 nm², which makes 0.76 of the added species per nm².", "definition": "A binding energy is the energy that takes one electron out of that atom's core shell, with the other electrons relaxed and the nuclei held, as in the main line of an X-ray photoelectron spectrum (XPS). It counts from the clean face's vacuum level, with the substrate's own lines held where they are on the clean face, as spectra are aligned in practice. A measured spectrum counts from the sample's Fermi level, and so lies several eV lower, so it's the distances between the lines here, the substrate's included, that compare with one. A shift is this line less the other, so that a positive one is a higher binding energy. Its initial-state part is the change in the depth of the shell's Kohn–Sham level without a hole, and its final-state part is the rest, which is negative where the hole is better screened. Satellites, multiplets and vibrations are left out.", "method": "Plane-wave PAW DFT in VASP 6.6.1, in r²SCAN, HSE06 and PBEsol, all on that one structure, with a cutoff of 450 eV, real-space projectors, Gaussian smearing of 0.05 eV, the Γ point, and the Coulomb kernel cut off across the vacuum. The PAW files are O, Hf_sv_GW, W_sv_GW and F. Each energy is the difference of two self-consistent total energies, with and without the hole (ΔSCF). The hole is spherical and has no spin, and the rest of the core is frozen. The runs have no spin. The electron leaves the slab. Our own classical correction turns the thin slab, with a hole in every cell, into a thick solid with one hole. It treats the hole as a charge in a layered dielectric (after Komsa and Pasquarello, Phys. Rev. Lett. 110, 095505, 2013), whose permittivity is the slab's own answer to a field in r²SCAN. With a hole the bands' fillings are held, with few or no empty bands, so VASP's warnings of too few bands and of their order are expected. The energy is minimised until a step gains under 3 meV, or for at most 16 steps (twice, if those still gain over 30), in PBEsol from the ground state's orbitals, and then in each other functional from the last one's. That aims at the state which grows out of the ground state, though where the hole pulls an empty level down, electrons can drift into it. Charges are Bader's, from critic2, and count the hole's own. They're only a rough guide to a shift, since a hole makes its atom's basin swell, and the border between two atoms of one element moves easily. So a species' gain of Bader electrons overstates what the hole draws from the slab, most of all where its atom is bonded to the surface. A bond here is a distance within about 0.4 Å of the sum of two covalent radii.", "scale": "The calculation gives only differences, so each functional is made to match one measured line of each element, which no shift depends on: W 4f7/2 at 31.4 eV from the Fermi level in tungsten (as given by the X-Ray Data Booklet), with HSE06 made to match r²SCAN on a smaller cell of it; F 1s at 694.31 eV in HF gas (as given by Beach, 1985); Hf 4f7/2 at 14.2 eV from the Fermi level in hafnium (as given by the X-Ray Data Booklet), with HSE06 made to match r²SCAN on HfCl4 gas instead; O 1s at 539.9 eV in H2O gas (as given by Ozaki et al., 2016). ", "known_errors": "Our lab check was on OH, water and small molecules on oxides, half of them on TiO₂. r²SCAN missed 14 measured shifts between two lines of one element in one sample by 0.30 eV on average, or 11% of their mean size (HSE06 by 0.31 eV and PBEsol by 0.29 eV), and by 1.1 at most, and had the right sign in 14 of the 14 of 0.2 eV or more. It missed 4 distances between lines of unlike elements by 0.34 eV on average, or 0.16% (HSE06 by 0.26 eV and PBEsol by 0.53 eV), and by 0.5 at most. That met our own marks. It had no case like this one, with such a species on this sort of substrate, so these values' errors may be larger. A transition metal's own line in a compound is less sure: r²SCAN missed 6 measured shifts of Ti, Cr, Fe and Co between gases by 0.45 eV on average, or 18% (HSE06 by 0.30 eV). The scale of W and Hf is set in a metallic crystal, and carries over to other materials less well. On such scales r²SCAN's binding energies of gases were off from measurements by -0.1 to +0.1 eV for Sn, -1.2 to -0.3 eV for Ti, -1.1 to -0.3 eV for Cr, +0.3 to +0.4 eV for Fe and +0.2 to +0.9 eV for Co (at most 0.3%), and no other element was tested. A distance between such a line and another element's has that error too, and shifts between like compounds should be surer. On the molecules by which we chose the PAW files, r²SCAN's shifts differed on average from those of all-electron PySCF, whose whole core relaxes, by 0.07 eV for W (1%; 4 molecules; 0.03 eV in the final-state part alone), 0.03 eV for F (3%; 8 molecules; 0.01 eV in the final-state part alone), 0.04 eV for Hf (2%; 3 molecules; 0.25 eV in the final-state part alone) and 0.03 eV for O (2%; 8 molecules; 0.05 eV in the final-state part alone). In tests on a few insulators and semiconductors, a line moved by 0.03 eV on average and 0.16 at most with the holes twice as far apart, at the same coverage (21 holes, in PBEsol); by 0.03 eV on average and 0.10 at most with a thicker slab (9 holes, in PBEsol); by 0.01 eV on average and 0.08 at most with a finer k-mesh (15 holes, in PBEsol); by 0.03 eV on average and 0.13 at most with a cutoff of 600 eV and exact projectors (9 holes, in r²SCAN). Between our thin slabs of one compound, the distance of the substrate's own lines from each other varies by up to about 0.4 eV (0.7 in SrTiO₃). No shift of a surface species from a free molecule was checked against measurements, and such a one also has the error of the face's vacuum level. The lines are for this coverage, and include the field of the species in the other cells. In three PBEsol tests outside metals, a quarter of the coverage moved a line by 0.14 to 0.37 eV, or 14 to 27% of the species' change to the vacuum level. A line also depends on its structure: bonds 0.02 Å shorter moved one molecule's Hf 4f by 0.22 eV.", "doubts_on_the_structure": ["Each line's atom is described by its bonds in the structure that was used."], "not_calculated": "The lines of 1 further sort of atom in or beside the species.", "substrate": {"about": "Its own lines are of a hole on one atom near the clean slab's middle, which is only 4 Å under its outermost atoms, moved by their initial-state shifts to the mean of that element's atoms there.", "binding_energy_eV": {"Hf 4f7/2": {"r²SCAN": 21.57, "HSE06": 21.54, "PBEsol": 21.24}, "O 1s": {"r²SCAN": 535.48, "HSE06": 535.48, "PBEsol": 535.65}}, "standard_deviation_of_those_atoms'_levels_in_r²SCAN_eV": {"Hf": 0.1, "O": 0.33}, "electronic_permittivity_in_the_slab's_middle_in_r²SCAN": 4.5, "change_of_the_vacuum_level_from_the_clean_face's_in_r²SCAN_eV": 0.69}, "lines": [{"line": "W 4f7/2", "atom": "W1", "which_is": "W in F4W, bonded to 4 F, and to 2 O of the surface", "atoms_like_it_with_itself": 1, "bond_lengths_ang": {"F": [1.84, 1.85, 2.02, 2.25], "surface O": [1.68, 1.85]}, "height_over_the_clean_face's_outermost_heavy_atom_ang": 1.8, "doubt": "Its energy was slow to settle, probably as electrons drifted into a level that the hole pulls down. So every functional's value may include some or all of that transfer, and a measured line may be split, or lie higher. ", "binding_energy_eV": {"r²SCAN": 41.68, "HSE06": 42.14, "PBEsol": 41.18}, "shifts": [{"from": "free WF6's W bonded to 6 F", "eV": {"r²SCAN": -4.19, "HSE06": -4.3, "PBEsol": -4.0}, "initial-state_part_in_r²SCAN_eV": -2.5, "final-state_part_in_r²SCAN_eV": -1.69}], "in_r²SCAN": {"bader_charge_without_and_with_the_hole_e": [3.14, 3.0], "species'_gain_of_bader_electrons_with_the_hole": 0.77, "correction_for_the_hole's_images_already_included_eV": 2.58}}, {"line": "F 1s", "atom": "F2", "which_is": "F, bonded to 2 Hf of the surface", "atoms_like_it_with_itself": 1, "bond_lengths_ang": {"surface Hf": [2.04, 2.53]}, "height_over_the_clean_face's_outermost_heavy_atom_ang": 0.2, "binding_energy_eV": {"r²SCAN": 689.28, "HSE06": 689.18, "PBEsol": 689.31}, "shifts": [{"from": "free WF6's F bonded to W", "eV": {"r²SCAN": -4.11, "HSE06": -4.27, "PBEsol": -4.03}, "initial-state_part_in_r²SCAN_eV": -2.78, "final-state_part_in_r²SCAN_eV": -1.33}], "in_r²SCAN": {"bader_charge_without_and_with_the_hole_e": [-0.76, -0.01], "species'_gain_of_bader_electrons_with_the_hole": 0.24, "correction_for_the_hole's_images_already_included_eV": 2.33}}, {"line": "F 1s", "atom": "F3", "which_is": "F, bonded to 2 Hf of the surface", "atoms_like_it_with_itself": 1, "bond_lengths_ang": {"surface Hf": [2.11, 2.14]}, "height_over_the_clean_face's_outermost_heavy_atom_ang": 0.0, "binding_energy_eV": {"r²SCAN": 690.45, "HSE06": 690.38, "PBEsol": 690.43}, "shifts": [{"from": "free WF6's F bonded to W", "eV": {"r²SCAN": -2.95, "HSE06": -3.07, "PBEsol": -2.91}, "initial-state_part_in_r²SCAN_eV": -1.77, "final-state_part_in_r²SCAN_eV": -1.18}], "in_r²SCAN": {"bader_charge_without_and_with_the_hole_e": [-0.75, 0.0], "species'_gain_of_bader_electrons_with_the_hole": 0.23, "correction_for_the_hole's_images_already_included_eV": 2.3}}, {"line": "F 1s", "atom": "F4", "which_is": "F in F4W, bonded to W, and to Hf of the surface", "atoms_like_it_with_itself": 1, "bond_lengths_ang": {"W": [2.25], "surface Hf": [2.06]}, "height_over_the_clean_face's_outermost_heavy_atom_ang": 0.7, "binding_energy_eV": {"r²SCAN": 690.08, "HSE06": 690.03, "PBEsol": 690.04}, "shifts": [{"from": "free WF6's F bonded to W", "eV": {"r²SCAN": -3.32, "HSE06": -3.42, "PBEsol": -3.3}, "initial-state_part_in_r²SCAN_eV": -2.17, "final-state_part_in_r²SCAN_eV": -1.15}], "in_r²SCAN": {"bader_charge_without_and_with_the_hole_e": [-0.76, -0.02], "species'_gain_of_bader_electrons_with_the_hole": 0.31, "correction_for_the_hole's_images_already_included_eV": 2.46}}, {"line": "F 1s", "atom": "F5", "which_is": "F in F4W, bonded to W, and to Hf of the surface", "atoms_like_it_with_itself": 1, "bond_lengths_ang": {"W": [2.02], "surface Hf": [2.17]}, "height_over_the_clean_face's_outermost_heavy_atom_ang": 1.3, "binding_energy_eV": {"r²SCAN": 690.89, "HSE06": 690.87, "PBEsol": 690.86}, "shifts": [{"from": "free WF6's F bonded to W", "eV": {"r²SCAN": -2.51, "HSE06": -2.59, "PBEsol": -2.48}, "initial-state_part_in_r²SCAN_eV": -1.37, "final-state_part_in_r²SCAN_eV": -1.14}], "in_r²SCAN": {"bader_charge_without_and_with_the_hole_e": [-0.71, 0.0], "species'_gain_of_bader_electrons_with_the_hole": 0.29, "correction_for_the_hole's_images_already_included_eV": 2.54}}, {"line": "F 1s", "atom": "F6", "which_is": "F in F4W, bonded to W", "atoms_like_it_with_itself": 1, "bond_lengths_ang": {"W": [1.85]}, "height_over_the_clean_face's_outermost_heavy_atom_ang": 3.0, "doubt": "Its energy was slow to settle, probably as electrons drifted into a level that the hole pulls down. So every functional's value may include some or all of that transfer, and a measured line may be split, or lie higher. ", "binding_energy_eV": {"r²SCAN": 690.65, "HSE06": 690.67, "PBEsol": 690.65}, "shifts": [{"from": "free WF6's F bonded to W", "eV": {"r²SCAN": -2.74, "HSE06": -2.78, "PBEsol": -2.69}, "initial-state_part_in_r²SCAN_eV": -1.55, "final-state_part_in_r²SCAN_eV": -1.19}], "in_r²SCAN": {"bader_charge_without_and_with_the_hole_e": [-0.6, 0.06], "species'_gain_of_bader_electrons_with_the_hole": 0.4, "correction_for_the_hole's_images_already_included_eV": 2.77}}, {"line": "F 1s", "atom": "F7", "which_is": "F in F4W, bonded to W", "atoms_like_it_with_itself": 1, "bond_lengths_ang": {"W": [1.84]}, "height_over_the_clean_face's_outermost_heavy_atom_ang": 1.9, "binding_energy_eV": {"r²SCAN": 691.09, "HSE06": 691.09, "PBEsol": 691.06}, "shifts": [{"from": "free WF6's F bonded to W", "eV": {"r²SCAN": -2.31, "HSE06": -2.36, "PBEsol": -2.28}, "initial-state_part_in_r²SCAN_eV": -1.05, "final-state_part_in_r²SCAN_eV": -1.26}], "in_r²SCAN": {"bader_charge_without_and_with_the_hole_e": [-0.61, 0.05], "species'_gain_of_bader_electrons_with_the_hole": 0.34, "correction_for_the_hole's_images_already_included_eV": 2.65}}, {"line": "Hf 4f7/2", "atom": "Hf8", "which_is": "surface Hf bonded to 6 O, and to 2 F of the species", "atoms_like_it_with_itself": 1, "bond_lengths_ang": {"O": [2.08, 2.11, 2.12, 2.18, 2.21, 2.33], "species F": [2.17, 2.53]}, "height_over_the_clean_face's_outermost_heavy_atom_ang": -0.8, "binding_energy_eV": {"r²SCAN": 22.05, "HSE06": 22.05, "PBEsol": 21.68}, "shifts": [{"from": "the substrate's own line", "eV": {"r²SCAN": 0.48, "HSE06": 0.52, "PBEsol": 0.44}, "initial-state_part_in_r²SCAN_eV": 0.34, "final-state_part_in_r²SCAN_eV": 0.14}], "in_r²SCAN": {"bader_charge_without_and_with_the_hole_e": [2.72, 2.87], "correction_for_the_hole's_images_already_included_eV": 2.26}}, {"line": "O 1s", "atom": "O9", "which_is": "surface O bonded to W of the species", "atoms_like_it_with_itself": 1, "bond_lengths_ang": {"species W": [1.68]}, "height_over_the_clean_face's_outermost_heavy_atom_ang": 2.7, "doubt": "Its energy was slow to settle, probably as electrons drifted into a level that the hole pulls down. So every functional's value may include some or all of that transfer, and a measured line may be split, or lie higher. ", "binding_energy_eV": {"r²SCAN": 536.78, "HSE06": 536.91, "PBEsol": 536.79}, "shifts": [{"from": "the substrate's own line", "eV": {"r²SCAN": 1.3, "HSE06": 1.43, "PBEsol": 1.14}, "initial-state_part_in_r²SCAN_eV": 0.99, "final-state_part_in_r²SCAN_eV": 0.31}], "in_r²SCAN": {"bader_charge_without_and_with_the_hole_e": [-0.78, -0.48], "correction_for_the_hole's_images_already_included_eV": 2.65}}, {"line": "Hf 4f7/2", "atom": "Hf10", "which_is": "surface Hf bonded to 6 O, and to F of the species", "atoms_like_it_with_itself": 3, "bond_lengths_ang": {"O": [2.02, 2.04, 2.16, 2.21, 2.21, 2.22], "species F": [2.11]}, "height_over_the_clean_face's_outermost_heavy_atom_ang": -1.6, "binding_energy_eV": {"r²SCAN": 21.8, "HSE06": 21.78, "PBEsol": 21.46}, "shifts": [{"from": "the substrate's own line", "eV": {"r²SCAN": 0.23, "HSE06": 0.25, "PBEsol": 0.22}, "initial-state_part_in_r²SCAN_eV": 0.09, "final-state_part_in_r²SCAN_eV": 0.14}], "in_r²SCAN": {"bader_charge_without_and_with_the_hole_e": [2.67, 2.82], "correction_for_the_hole's_images_already_included_eV": 2.18}}, {"line": "Hf 4f7/2", "atom": "Hf11", "which_is": "surface Hf bonded to 5 O, and to F of the species", "atoms_like_it_with_itself": 1, "bond_lengths_ang": {"O": [1.97, 2.1, 2.12, 2.15, 2.17], "species F": [2.14]}, "height_over_the_clean_face's_outermost_heavy_atom_ang": -1.0, "binding_energy_eV": {"r²SCAN": 22.02, "HSE06": 22.04, "PBEsol": 21.68}, "shifts": [{"from": "the substrate's own line", "eV": {"r²SCAN": 0.45, "HSE06": 0.5, "PBEsol": 0.44}, "initial-state_part_in_r²SCAN_eV": 0.28, "final-state_part_in_r²SCAN_eV": 0.17}], "in_r²SCAN": {"bader_charge_without_and_with_the_hole_e": [2.66, 2.8], "correction_for_the_hole's_images_already_included_eV": 2.21}}], "agreement_of_the_functionals": {"shifts_whose_sign_they_agree_on": 11, "shifts_whose_sign_they_disagree_on": 0, "their_mean_span": "0.14 eV, or 6% of the shifts' mean size"}, "clean_face's_top_atoms'_binding_energies_in_r²SCAN_eV": ["O bonded to 2 Hf, 0.0 Å deep: 534.35", "Hf bonded to 6 O, 1.4 Å deep: 21.67", "O bonded to 3 Hf, 0.5 Å deep: 535.17", "Hf bonded to 7 O, 1.4 Å deep: 21.33", "O bonded to 4 Hf, 2.2 Å deep: 535.37", "O bonded to 3 Hf, 1.0 Å deep: 535.04", "O bonded to 3 Hf, 2.5 Å deep: 535.28"], "structure": {"about": "In Å, with z along the outward normal. The atoms with lines are numbered, and the rest of the species and the slab's nearest atoms follow.", "cell_ang": [[11.87, 0.0, 0.0], [-4.945, 11.033, 0.0], [0.0, 0.0, 22.0]], "atoms": ["W1 0.00 0.00 0.00", "F2 -4.47 -0.10 -1.54", "F3 -6.08 2.88 -1.80", "F4 0.82 1.78 -1.11", "F5 -1.86 0.61 -0.52", "F6 -0.21 1.38 1.21", "F7 1.82 -0.22 0.16", "Hf8 -2.20 0.18 -2.62", "O9 -0.47 -1.31 0.94", "Hf10 -4.95 2.06 -3.38", "Hf11 -7.73 3.83 -2.79", "O -0.22 -0.67 -1.71", "O -6.65 3.15 -4.29", "O -6.28 0.54 -3.31", "Hf -5.06 -1.28 -3.10", "O -3.21 2.12 -2.31", "Hf 1.11 2.30 -3.09", "O -0.88 1.74 -3.04", "O -9.50 3.87 -3.92", "O -3.81 0.26 -3.98", "O -1.10 -0.73 -4.19", "O -8.66 1.95 -2.43", "O -6.31 5.43 -2.67", "O -4.67 2.17 -5.52", "O -8.77 5.67 -2.28", "O -3.00 -1.84 -2.48", "O -4.02 4.03 -3.78", "O -9.43 -1.68 -2.31", "O 0.03 4.11 -2.91", "O 1.60 0.35 -3.72", "O -6.97 -1.79 -2.64", "Hf -1.98 3.58 -3.02", "Hf -4.18 0.17 -6.09", "Hf -7.53 7.23 -2.95", "Hf -6.74 2.60 -6.30"]}, "run_times": ["the ground state of a slab in VASP, in PBEsol and then r²SCAN and then HSE06, with its answer to a field (115 atoms): 4,127 s on 16 vCPUs (Intel Xeon).", "a core hole of a slab in VASP, in PBEsol and then r²SCAN and then HSE06, 11 runs (115 atoms): 1,821 to 3,318 s each on 16 vCPUs (AMD EPYC, Intel Xeon)."]}